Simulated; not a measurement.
{"formula": "AlN", "crystal": "AlN", "space_group": "P6_3mc", "property": "how much a point defect lowers the lattice thermal conductivity", "of": {"defect": "Ru on Al's site", "site": "2b (0.3333, 0.6667, 0.0017)", "charge": -2, "unpaired_electrons": 3, "guest's_distance_from_that_site_in_r²SCAN_Å": 0.29, "masses_amu": {"Ru": 101.1, "Al": 27.0}, "1e20_per_cm3_as_percent_of_the_atoms": 0.1}, "series": ["Defects on Al's site in AlN, at a charge of −2, as scatterers of heat", "Ru on Al's site in AlN, at each charge, as a scatterer of heat", "Ru on Al's site in different crystals, at a charge of −2, as a scatterer of heat"], "method": {"programs": "VASP 6.6.1 for the forces, phono3py 4.13 for three-phonon scattering and the Boltzmann equation, FourPhonon 1.3 for four-phonon scattering, and our own scripts for the sum over the three lowest branches, isotope scattering (by Tamura's formula), relaxations, force constants and T-matrix", "steps": ["The defect's spin and starting structure were taken from a separate search of ours in VASP, among several structures. By that search's energies in r²SCAN, set against HSE06's band edges, this is its stable charge for Fermi levels from 4.41 to 5.53 eV above the valence-band top, in a gap of 5.6 eV.", "It was relaxed in r²SCAN in supercells of 72 and 192 sites, and from r²SCAN's structure in HSE06 and in PBEsol in 72, each at that method's own lattice constants, in a uniform background charge, with its spin held. Since one k-point can distort a defect in the small supercell, r²SCAN relaxed it there with 3 symmetric ones, and the force that one alone then leaves was taken out of the other two methods' relaxations. Its distances and stretching constants are given for the large supercell in r²SCAN, and for the small one in the other two. ", "In each of those, force constants were calculated for the guest and its first neighbours, and for any far-moved or spin-bearing atoms and their neighbours, by moves of ±0.02 Å, with symmetry used for equivalent atoms. In r²SCAN's small supercell that was done for the nearest 18 atoms, out to about the second neighbours, and every method takes the outer ones' part from there. HSE06 and PBEsol take the change from the small supercell to the large one from r²SCAN. Further out, to about 9 Å, the change in the force constants comes from the defect's strain and the pure crystal's third-order constants.", "Each phonon's rate of scattering is the T-matrix's, which holds to all orders for one defect in an endless crystal (after Mingo and others, 2010). It's averaged over the defect's orientations, multiplied by the concentration, and added to the phonon's other rates. A rate that is given for a frequency is a weighted mean over the phonons within about 12% of it, each scaled to it as the fourth power (or within about 20% and as the square, for the pure crystal's). So near a sharp resonance it can be far from the rate at that very frequency. Mass and bonds interfere, so their separate parts don't add up to the whole. A resonance here is a frequency at which one scattering channel's phase shift rises through an odd multiple of π/2, where that channel scatters as strongly as it can. It may be sharp or very broad, and is counted only if the shift goes on by at least 0.1π before it falls back. The shifts are found with the crystal's spectrum smoothed over about 0.2% of its highest frequency, so a resonance that needs a sharper feature of that spectrum, such as a flat band's edge, isn't counted. In 200 tests on coarser grids of frequencies and wavevectors, 96% gave the same result within 3%. In the others the lowest resonance moved by up to 60%, or was found on only one grid.", "The pure crystal was relaxed in each method, at 0 K and with no thermal expansion. HSE06's was relaxed in r²SCAN with the hybrid's change in the forces and stress added, as found in a supercell of 72 atoms.", "Its harmonic force constants come from moving each atom by ±0.02 Å, in r²SCAN in a supercell of 192 atoms. HSE06's and PBEsol's are those, plus the method's own difference from r²SCAN in 72 atoms. Each supercell has one k-point, away from Γ, and a cutoff of 420 eV. The dipoles' long-range part has VASP's Born charges in PBEsol, and the electronic permittivity in r²SCAN from our DFT code. It's multiplied by 1.01 in HSE06 and 0.92 in PBEsol, as fitted to their distant force constants.", "Its third- and fourth-order constants were fitted to the forces in small, randomly shaken supercells, in r²SCAN and in PBEsol. HSE06 has no fit of its own. It takes r²SCAN's, with the third order multiplied by 0.99, the ratio of the two methods' cubic forces in one shaken supercell.", "The conductivity is the lattice's alone, with three-phonon, four-phonon and natural isotope scattering, and is a mean over directions unless one is named. Relaxation times were summed over a mesh of 10,625 wavevectors, except in the three lowest branches, which our own script summed over 6,000 distinct ones that crowd towards Γ. There the three- and four-phonon rates are interpolated, with the three-phonon ones near Γ calculated on meshes two and four times as fine. For longer waves than were calculated, both are taken to fall as the square of the frequency. What the full solution of the Boltzmann equation adds to the relaxation times' result was taken from a mesh of 2,025 wavevectors, and the tunnelling between branches was added."], "known_error": "This method missed our pass mark against measurements at 300 K. For 11 impurities that give few free carriers, r²SCAN's added thermal resistivity is typically off by a factor of 1.6, either way, where the mark was 1.5. The worst three are off by 2.5 to 3, and the conductivity itself typically by 22%. Of 21 pairs of their samples that differ clearly, 15 are in the right order. A twelfth impurity gave no result. It's much worse for dopants that give free carriers. For five in Si, 3C-SiC and GaN, the measured added resistivity is typically four times r²SCAN's, and can be far more, probably because the carriers' own scattering is left out. So these values aren't those of a crystal with that many free carriers. The change in the force constants is cut off beyond the nearest atoms, in every method alike. Against r²SCAN's own forces for a frozen sound wave, on ten dopants, that put the bonds' part of the scattering off by about 10% in the middle of the acoustic band, and by a typical factor of 1.5 (2.7 at worst) at the lowest frequencies tested, either way. Against published calculations of 12 defects, r²SCAN's added resistivity is within 40% for nine. For three shallow dopants it's about two to four times smaller than theirs, which we haven't explained."}, "results": {"r²SCAN": {"mean_conductivity_at_300_K_without_free_carriers_W_per_m_K": {"pure": 339, "1e17 per cm³": 336, "1e18 per cm³": 318, "1e19 per cm³": 242, "1e20 per cm³": 103, "1e21 per cm³": 29.6}, "defects_per_cm3_that_lower_it_by": {"a tenth": 1.9e+18, "half": 3.3e+19}, "with_1e20_defects_per_cm3": {"fall_at_300_K_percent": 70, "added_thermal_resistivity_at_300_K_m_K_per_kW": 6.8, "conductivity_at_300_K_with_part_of_the_scattering_W_per_m_K": {"the change of mass alone": 148, "the change of the bonds alone": 142}, "other_conductivities_W_per_m_K": {"across c, at 300 K": {"pure": 347, "with_defects": 102}, "along c, at 300 K": {"pure": 324, "with_defects": 104}, "at 200 K": {"pure": 724, "with_defects": 133}, "at 400 K": {"pure": 219, "with_defects": 85.7}, "at 600 K": {"pure": 129, "with_defects": 65.1}, "with boundaries that limit free paths to 20 nm, at 300 K": {"pure": 36.8, "with_defects": 25.4}, "with boundaries that limit free paths to 100 nm, at 300 K": {"pure": 103, "with_defects": 47.9}, "with boundaries that limit free paths to 1000 nm, at 300 K": {"pure": 227, "with_defects": 69.7}}, "below_which_half_of_the_heat_is_carried_by_relaxation_times_at_300_K": {"frequency_THz": {"pure": 5.4}, "free_path_nm": {"pure": 280}}, "mean_scattering_rates_of_phonons_at_300_K_per_ns": {"2 THz": {"by_the_defects": 5.5, "by_their_mass_alone": 1.1, "by_their_bonds_alone": 0.78, "in_the_pure_crystal": 3.2}, "3 THz": {"by_the_defects": 260, "by_their_mass_alone": 8.9, "by_their_bonds_alone": 4.9, "in_the_pure_crystal": 7.0}, "4 THz": {"by_the_defects": 66, "by_their_mass_alone": 64, "by_their_bonds_alone": 47, "in_the_pure_crystal": 13}, "6 THz": {"by_the_defects": 150, "by_their_mass_alone": 180, "by_their_bonds_alone": 140, "in_the_pure_crystal": 32}, "8 THz": {"by_the_defects": 170, "by_their_mass_alone": 59, "by_their_bonds_alone": 150, "in_the_pure_crystal": 63}, "12 THz": {"by_the_defects": 170, "by_their_mass_alone": 65, "by_their_bonds_alone": 160, "in_the_pure_crystal": 150}}}, "lowest_resonance": {"frequency_THz": 2.7}, "the_guest's_neighbours": [{"to": "1 N", "distance_Å": 2.16, "stretching_constant_eV_per_Å2": 5.6}, {"to": "3 N", "distance_Å": 2.22, "stretching_constant_eV_per_Å2": 5.2}], "Al's_neighbours_in_the_pure_crystal": [{"to": "3 N", "distance_Å": 1.89, "stretching_constant_eV_per_Å2": 9.0}, {"to": "1 N", "distance_Å": 1.9, "stretching_constant_eV_per_Å2": 8.2}], "principal_stiffnesses_against_moving_that_atom_alone_eV_per_Å2": {"Ru": [7.3, 7.3, 12.3], "Al in the pure crystal": [20.8, 23.0, 23.0]}}, "HSE06": {"mean_conductivity_at_300_K_without_free_carriers_W_per_m_K": {"pure": 334, "1e17 per cm³": 332, "1e18 per cm³": 315, "1e19 per cm³": 244, "1e20 per cm³": 106, "1e21 per cm³": 30.2}, "defects_per_cm3_that_lower_it_by": {"a tenth": 2.1e+18, "half": 3.6e+19}, "with_1e20_defects_per_cm3": {"fall_at_300_K_percent": 68, "added_thermal_resistivity_at_300_K_m_K_per_kW": 6.5, "conductivity_at_300_K_with_part_of_the_scattering_W_per_m_K": {"the change of mass alone": 147, "the change of the bonds alone": 145}, "other_conductivities_W_per_m_K": {"across c, at 300 K": {"pure": 342, "with_defects": 105}, "along c, at 300 K": {"pure": 320, "with_defects": 107}, "at 200 K": {"pure": 712, "with_defects": 136}, "at 400 K": {"pure": 216, "with_defects": 88.1}, "at 600 K": {"pure": 127, "with_defects": 66.6}, "with boundaries that limit free paths to 20 nm, at 300 K": {"pure": 36.8, "with_defects": 25.8}, "with boundaries that limit free paths to 100 nm, at 300 K": {"pure": 102, "with_defects": 49.3}, "with boundaries that limit free paths to 1000 nm, at 300 K": {"pure": 224, "with_defects": 72.4}}, "below_which_half_of_the_heat_is_carried_by_relaxation_times_at_300_K": {"frequency_THz": {"pure": 5.3}, "free_path_nm": {"pure": 280}}, "mean_scattering_rates_of_phonons_at_300_K_per_ns": {"2 THz": {"by_the_defects": 5.2, "by_their_mass_alone": 1.2, "by_their_bonds_alone": 0.73, "in_the_pure_crystal": 3.3}, "3 THz": {"by_the_defects": 500, "by_their_mass_alone": 9.2, "by_their_bonds_alone": 4.5, "in_the_pure_crystal": 7.1}, "4 THz": {"by_the_defects": 58, "by_their_mass_alone": 67, "by_their_bonds_alone": 33, "in_the_pure_crystal": 14}, "6 THz": {"by_the_defects": 120, "by_their_mass_alone": 180, "by_their_bonds_alone": 140, "in_the_pure_crystal": 32}, "8 THz": {"by_the_defects": 160, "by_their_mass_alone": 60, "by_their_bonds_alone": 150, "in_the_pure_crystal": 65}, "12 THz": {"by_the_defects": 160, "by_their_mass_alone": 65, "by_their_bonds_alone": 150, "in_the_pure_crystal": 150}}}, "lowest_resonance": {"frequency_THz": 2.8}, "the_guest's_neighbours": [{"to": "1 N", "distance_Å": 2.15, "stretching_constant_eV_per_Å2": 6.0}, {"to": "3 N", "distance_Å": 2.2, "stretching_constant_eV_per_Å2": 5.7}], "Al's_neighbours_in_the_pure_crystal": [{"to": "3 N", "distance_Å": 1.89, "stretching_constant_eV_per_Å2": 8.8}, {"to": "1 N", "distance_Å": 1.9, "stretching_constant_eV_per_Å2": 7.9}], "principal_stiffnesses_against_moving_that_atom_alone_eV_per_Å2": {"Ru": [7.8, 7.8, 11.3], "Al in the pure crystal": [20.6, 22.8, 22.8]}}, "PBEsol": {"mean_conductivity_at_300_K_without_free_carriers_W_per_m_K": {"pure": 308, "1e17 per cm³": 306, "1e18 per cm³": 290, "1e19 per cm³": 220, "1e20 per cm³": 93.7, "1e21 per cm³": 27.3}, "defects_per_cm3_that_lower_it_by": {"a tenth": 2e+18, "half": 3.3e+19}, "with_1e20_defects_per_cm3": {"fall_at_300_K_percent": 70, "added_thermal_resistivity_at_300_K_m_K_per_kW": 7.4, "conductivity_at_300_K_with_part_of_the_scattering_W_per_m_K": {"the change of mass alone": 136, "the change of the bonds alone": 130}, "other_conductivities_W_per_m_K": {"across c, at 300 K": {"pure": 314, "with_defects": 92.2}, "along c, at 300 K": {"pure": 297, "with_defects": 96.9}, "at 200 K": {"pure": 644, "with_defects": 120}, "at 400 K": {"pure": 201, "with_defects": 78.3}, "at 600 K": {"pure": 118, "with_defects": 59.6}, "with boundaries that limit free paths to 20 nm, at 300 K": {"pure": 35.5, "with_defects": 24.4}, "with boundaries that limit free paths to 100 nm, at 300 K": {"pure": 97.6, "with_defects": 45.1}, "with boundaries that limit free paths to 1000 nm, at 300 K": {"pure": 211, "with_defects": 65.0}}, "below_which_half_of_the_heat_is_carried_by_relaxation_times_at_300_K": {"frequency_THz": {"pure": 5.2}, "free_path_nm": {"pure": 260}}, "mean_scattering_rates_of_phonons_at_300_K_per_ns": {"2 THz": {"by_the_defects": 6.1, "by_their_mass_alone": 1.4, "by_their_bonds_alone": 0.93, "in_the_pure_crystal": 3.7}, "3 THz": {"by_the_defects": 260, "by_their_mass_alone": 12, "by_their_bonds_alone": 5.7, "in_the_pure_crystal": 7.8}, "4 THz": {"by_the_defects": 73, "by_their_mass_alone": 91, "by_their_bonds_alone": 38, "in_the_pure_crystal": 15}, "6 THz": {"by_the_defects": 180, "by_their_mass_alone": 130, "by_their_bonds_alone": 180, "in_the_pure_crystal": 36}, "8 THz": {"by_the_defects": 170, "by_their_mass_alone": 64, "by_their_bonds_alone": 150, "in_the_pure_crystal": 70}, "12 THz": {"by_the_defects": 170, "by_their_mass_alone": 61, "by_their_bonds_alone": 150, "in_the_pure_crystal": 180}}}, "lowest_resonance": {"frequency_THz": 2.7}, "the_guest's_neighbours": [{"to": "1 N", "distance_Å": 2.11, "stretching_constant_eV_per_Å2": 6.4}, {"to": "3 N", "distance_Å": 2.18, "stretching_constant_eV_per_Å2": 5.1}], "Al's_neighbours_in_the_pure_crystal": [{"to": "3 N", "distance_Å": 1.89, "stretching_constant_eV_per_Å2": 8.8}, {"to": "1 N", "distance_Å": 1.9, "stretching_constant_eV_per_Å2": 7.9}], "principal_stiffnesses_against_moving_that_atom_alone_eV_per_Å2": {"Ru": [7.0, 7.0, 12.8], "Al in the pure crystal": [19.6, 21.8, 21.8]}}}, "agreement": "At 300 K, 1e20 of these defects per cm³ lower the mean conductivity by 70% in r²SCAN, 68% in HSE06 and 70% in PBEsol. So the methods agree closely on the added resistivity, whose largest value is 1.15 times the smallest. Beside that of the Al that it replaces, the guest's mean stiffness is 60% lower in r²SCAN, 59% lower in HSE06 and 58% lower in PBEsol. In every method the changes of mass and of the bonds scatter about equally. The lowest resonance is at 2.7 THz in r²SCAN, 2.8 THz in HSE06 and 2.7 THz in PBEsol.", "structure": {"host": {"cell_in_Å": {"r²SCAN": {"a": 3.105, "c": 4.976}, "HSE06": {"a": 3.104, "c": 4.975}, "PBEsol": {"a": 3.113, "c": 4.982}}, "sites_in_r²SCAN": [["Al", "2b", 0.3333, 0.6667, 0.0017], ["N", "2b", 0.3333, 0.6667, 0.3833]], "starting_structure": "a measured one from the Crystallography Open Database"}, "the_guest's_place_in_r²SCAN_as_fractions_of_the_cell": [0.335, 0.668, 0.061], "nearby_atoms_in_r²SCAN_in_Å_from_the_guest_with_x_along_a_and_y_in_the_plane_of_a_and_b": [["Ru", 0.0, 0.0, 0.0], ["N", 0.0, 0.0, 2.16], ["N", 1.72, -1.0, -0.98], ["N", 0.0, 1.99, -0.98], ["N", -1.72, -1.0, -0.98], ["Al", 1.57, -0.91, 2.22], ["Al", 0.0, 1.81, 2.22], ["Al", -1.58, -0.91, 2.22], ["Al", -1.54, 2.67, -0.29], ["Al", 1.54, -2.67, -0.29], ["Al", 3.08, -0.01, -0.29], ["Al", 1.54, 2.67, -0.29], ["Al", -3.09, -0.01, -0.29], ["Al", -1.55, -2.67, -0.29], ["Al", 0.0, 1.79, -2.79], ["Al", 1.55, -0.9, -2.79], ["Al", -1.56, -0.9, -2.79]]}, "notes": {"on all the methods": ["These values are for this defect alone, spread at random, with no clusters or precipitates. The higher concentrations may be far more than the crystal can dissolve.", "A charged defect comes with free carriers or with other defects that balance its charge, and their own scattering is left out, as is any heat that carriers conduct. For a shallow dopant, the free carriers can scatter more than the dopant does.", "The charge's pull on the ions is included only within the supercell. In 16 tests in r²SCAN, carrying it on to 11 Å by Coulomb's law typically raised the added resistivity by about 10% (from −4 to +21%), so it's probably a little low here, unless other charges screen that pull. The rates at the lowest frequencies typically rose by half, and at most nearly threefold, while some others fell. In 56 more tests it moved the lowest resonance by over 10% in about a tenth, and at most by a factor of two.", "Scattering by the defect's spin, or by its hopping between equivalent distortions, is left out.", "Spin–orbit coupling is left out.", "In r²SCAN, the added resistivity at 1e20 per cm³ changes by 2.1% without the finest mesh of wavevectors, by relaxation times, and by 2.7% if the second neighbours' own force constants come from the strain alone.", "The pure crystal's own force constants and scattering rates were calculated once beforehand, in 203 core-hours, which the runs below leave out.", "VASP prints its BRMIX warning once in a charged cell's first, rough run, since that starts from neutral atoms' density. That one is harmless."]}, "run_times": ["r²SCAN relaxation in VASP, 3 runs (72 to 192 atoms): 528 to 1,525 s each on 32 vCPUs (AMD EPYC, Intel Xeon).", "r²SCAN relaxation in VASP (72 atoms): 112 s on 16 vCPUs (Intel Xeon).", "r²SCAN force constants in VASP, 2 runs (72 atoms): 826 to 1,772 s each on 16 vCPUs (AMD EPYC, Intel Xeon).", "the change in the force constants, and the supercell's stability, 4 runs: 1 to 2 s each on 4 vCPUs (AMD EPYC).", "r²SCAN force constants in VASP, 4 runs (192 atoms): 1,842 to 6,554 s each on 32 vCPUs (AMD EPYC, Intel Xeon).", "the T-matrix, and the Boltzmann equation in phono3py, 3 runs: 282 to 326 s each on 16 vCPUs (AMD EPYC).", "the scattering's phase shifts, for any resonances, 3 runs: 75 to 78 s each on 16 vCPUs (AMD EPYC, Intel Xeon).", "HSE06 relaxation in VASP (72 atoms): 901 s on 16 vCPUs (Intel Xeon).", "HSE06 single point, with the orbitals' phases, in VASP (72 atoms): 339 s on 16 vCPUs (AMD EPYC).", "HSE06 force constants in VASP, 2 runs (72 atoms): 2,534 to 2,650 s each on 16 vCPUs (AMD EPYC).", "PBEsol relaxation in VASP (72 atoms): 373 s on 16 vCPUs (AMD EPYC).", "PBEsol force constants in VASP (72 atoms): 876 s on 16 vCPUs (AMD EPYC)."]}